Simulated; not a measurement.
{"formula": "BaSeF6", "space_group": "R-3m", "property": "Seebeck coefficient against doping and temperature", "of": {"carriers": "electrons"}, "method": {"name": "Boltzmann equation at a constant relaxation time, on HSE06's bands with spin–orbit coupling, as our own script fitted them to its levels and r²SCAN's", "program": "The DFT code and BoltzTraP2 26.3.1", "known_error": "In our only tests with gaps over 1 eV in r²SCAN, on three oxides and TiCoSb, whose gaps reach 2.2 eV, it fell short of all 14 measured coefficients, typically by a third."}, "notes": ["BoltzTraP2 interpolated the bands from 158 k-points that symmetry leaves distinct, and misses further points near the edges by about 1 meV.", "Each mass is that of one parabolic band with as many electrons and the same conductivity or Seebeck coefficient.", "The values without an axis are for grains of all orientations side by side.", "While one sign of carrier conducts, the coefficient depends on how the relaxation time changes with energy, and not on its length. The second set of values has scattering in proportion to the density of states, which in doped crystals missed measurements by more, nearly always falling short, and sometimes had the wrong sign.", "Doping only moves the Fermi level in the static crystal's bands, which is crude at 10²¹ per cm³. Phonon drag and polarons are left out, and whether the crystal can be so doped or so heated isn't calculated.", "The remaining notes are on the crystal's structure and ground state.", "The gap of a halide in r²SCAN is typically 25 to 35% too narrow, by our tests."], "caution": "Some of these results are doubtful; see the notes after them.", "structure": {"cell": {"a": 7.506, "c": 7.316}, "sites": [["Ba", "3a", 0, 0, 0], ["Se", "3b", 0, 0, 0.5], ["F", "18h", 0.1176, 0.8824, 0.6639]], "relaxed_in": "r²SCAN", "starting_structure": "a calculated one from the Alexandria database"}, "values": {"net_doping_per_cm3": [1e+18, 1e+19, 1e+20, 1e+21], "seebeck_coefficient_microvolt_per_K": {"300 K": [-698, -500, -306, -131], "600 K": [-780, -582, -384, -191], "900 K": [-817, -619, -421, -224]}, "seebeck_coefficient_with_scattering_by_density_of_states_microvolt_per_K": {"300 K": [-623, -426, -234, -88], "600 K": [-730, -532, -336, -153], "900 K": [-785, -587, -389, -198]}, "seebeck_coefficient_by_axis_microvolt_per_K": {"a": {"300 K": [-692, -494, -300, -129], "600 K": [-781, -582, -385, -193], "900 K": [-819, -621, -423, -226]}, "c": {"300 K": [-705, -507, -312, -133], "600 K": [-780, -582, -384, -189], "900 K": [-815, -616, -418, -221]}}, "conductivity_over_relaxation_time_1e18_per_ohm_m_s": {"300 K": [0.014, 0.14, 1.4, 12], "600 K": [0.01, 0.1, 1.0, 9.5], "900 K": [0.0084, 0.084, 0.83, 7.8]}, "conductivity_over_relaxation_time_by_axis_1e18_per_ohm_m_s": {"a": {"300 K": [0.011, 0.11, 1.1, 9.0], "600 K": [0.0082, 0.082, 0.81, 7.4], "900 K": [0.0066, 0.066, 0.65, 6.1]}, "c": {"300 K": [0.02, 0.2, 1.9, 17], "600 K": [0.015, 0.15, 1.5, 14], "900 K": [0.012, 0.12, 1.2, 11]}}, "fermi_level_above_the_conduction_band_bottom_eV": {"300 K": [-0.15, -0.09, -0.02, 0.06], "600 K": [-0.35, -0.23, -0.12, 0.02], "900 K": [-0.58, -0.4, -0.23, -0.03]}, "conductivity_mass_in_electron_masses": {"300 K": [2.0, 2.0, 2.1, 2.4], "600 K": [2.7, 2.7, 2.7, 3.0], "900 K": [3.4, 3.4, 3.4, 3.6]}, "seebeck_mass_in_electron_masses": {"300 K": [4.9, 4.9, 4.9, 5.1], "600 K": [4.6, 4.6, 4.6, 4.4], "900 K": [4.1, 4.1, 4.1, 3.9]}, "highest_power_factor_over_relaxation_time_1e10_W_per_m_K2_s": {"300 K": 21, "600 K": 35, "900 K": 39}, "doping_at_that_power_factor_per_cm3": {"300 K": 7e+20, "600 K": 1e+21, "900 K": 1e+21}, "seebeck_coefficient_at_that_power_factor_microvolt_per_K": {"300 K": -158, "600 K": -191, "900 K": -224}, "gap_of_these_bands_eV": 5.36}, "ground_state": {"method": "r²SCAN", "program": "dft", "energy_above_hull_meV_per_atom": 44, "magnetic_order": "none"}, "notes_on_the_results": {"notes": ["The bands are r²SCAN's, corrected by a fit to HSE06's own levels at 52 k-points. Near the edges the fit misses a point that is left out of it by about 1 meV, on average.", "The bands have a gap of 5.36 eV, against a gap of 4.38 eV in r²SCAN with spin–orbit coupling.", "Within 0.3 eV of their bottom, the conduction bands have minima at the zone-boundary point k = (0.5, 0, 0.5) (3 valleys). Here k is in the reciprocal axes of the conventional cell. Valleys with a barrier of under 15 meV between them count as one.", "The highest power factor is sought among the dopings of 10¹⁷ to 10²¹ per cm³ that give the coefficient the carriers' own sign, and leave the Fermi level within 0.5 eV of the gap. At 600 and 900 K it is still rising at one of those limits."]}, "run_times": {"this_property": ["r²SCAN+SOC single point with band energies, 2 runs (8 atoms, 100 k-points): 13 s (bands at 40 k-points) and 13 s (bands at 135 k-points) on 16 vCPUs.", "r²SCAN+SOC single point with band energies, 2 runs (8 atoms, 100 k-points): 16 s (bands at 11 k-points) and 20 s (bands at 12 k-points) on 4 vCPUs (Intel Xeon).", "Gaussian-process model of a hybrid's correction to the bands, 3 runs: 1 to 2 s each on 4 vCPUs (AMD EPYC), summing to 5 s.", "HSE06+SOC single point with band energies, 2 runs (8 atoms, 54 k-points, light settings): 94 s (bands at 18 k-points) and 1.7 min (bands at 22 k-points) on 16 vCPUs (Intel Xeon).", "BoltzTraP2, band interpolation and Boltzmann transport (8 atoms, 4 bands, 158 irreducible k-points): 5 s on 4 vCPUs (AMD EPYC).", "BoltzTraP2, band interpolation and search for valleys (8 atoms, 4 bands, 158 irreducible k-points): 4 s on 4 vCPUs (AMD EPYC).", "Together these used 62 vCPU-minutes."]}}